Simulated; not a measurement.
{"formula": "C24H22Cu2I2N4", "space_group": "P-1", "property": "effective masses", "method": {"name": "r²SCAN+rVV10 without spin–orbit coupling or phonons, as the bare bands' conductivity masses, averaged over each edge's carriers at 300 K", "program": "The DFT code and BoltzTraP2 26.3.1"}, "notes": ["A carrier's mass is the harmonic mean over directions.", "The distance to the next band is the least at one k-point, among the states within 0.1 eV of the edge.", "A density-of-states mass gives the effective density of states at 300 K, and can lie under the conductivity mass where a band isn't parabolic.", "Spin–orbit coupling on its heavy atoms can change the masses markedly.", "Values are capped at 50 mₑ. A heavier mass is only rough, and the interpolation's noise can make it far too light.", "Coordinates of k are in the reciprocal axes of the conventional cell.", "The remaining notes are on the crystal's structure and ground state.", "r²SCAN binds monovalent Cu in halides too weakly against divalent Cu and the metal, by 0.3 to 0.5 eV for each Cu atom in our tests against measurement. So it makes the real CuCl, CuBr and CuI unstable, and halides with less Cu too stable.", "r²SCAN+rVV10 puts Cu's and Ag's filled d levels too high, so such a compound's gap is typically 0.6 to 1.1 eV too narrow, and can close."], "caution": "Some of these results are doubtful; see the notes after them.", "structure": {"cell": {"a": 6.899, "b": 8.633, "c": 10.395, "alpha": 66.49, "beta": 86.43, "gamma": 78.12}, "sites": [["N", "2i", 0.1855, 0.2805, 0.256], ["N", "2i", 0.2244, 0.5426, 0.1098], ["H", "2i", 0.0506, 0.6283, 0.3217], ["H", "2i", 0.0629, 0.4113, 0.4365], ["H", "2i", 0.095, 0.8051, 0.0126], ["H", "2i", 0.2454, 0.0143, 0.155], ["H", "2i", 0.2214, 0.7503, 0.4357], ["H", "2i", 0.3504, 0.7481, 0.9799], ["H", "2i", 0.2947, 0.6129, 0.8157], ["H", "2i", 0.3126, 0.0794, 0.901], ["H", "2i", 0.2792, 0.7499, 0.1455], ["H", "2i", 0.3295, 0.3728, 0.7355], ["H", "2i", 0.4854, 0.2518, 0.4409], ["Cu", "2i", 0.0793, 0.104, 0.4089], ["C", "2i", 0.1463, 0.5003, 0.359], ["C", "2i", 0.1848, 0.4402, 0.2428], ["C", "2i", 0.2365, 0.7229, 0.0587], ["C", "2i", 0.2298, 0.278, 0.125], ["C", "2i", 0.25, 0.444, 0.0307], ["C", "2i", 0.2558, 0.143, 0.0809], ["C", "2i", 0.2843, 0.4836, 0.8889], ["C", "2i", 0.2922, 0.1809, 0.9398], ["C", "2i", 0.3027, 0.3487, 0.8451], ["C", "2i", 0.3319, 0.5013, 0.4292], ["C", "2i", 0.3437, 0.6398, 0.4637], ["C", "2i", 0.4906, 0.3613, 0.4662], ["I", "2i", 0.2003, 0.0081, 0.6601]], "relaxed_in": "r²SCAN+rVV10", "starting_structure": "a measured one from the Crystallography Open Database"}, "values": {"electron_mass_mₑ": 3.1, "electron_masses_by_direction_mₑ": {"at 18° from c": 1.4, "at 12° from the normal to the bc plane": 4.8, "at 24° from [11−1]": 13}, "electron_density_of_states_mass_mₑ": 3.5, "effective_density_of_conduction_states_at_300_K_per_cm3": 1.6e+20, "conduction_bottom_at": "zone-boundary point k = (0.5, 0.5, 0.5)", "distance_to_the_next_conduction_band_eV": 0.05, "hole_mass_mₑ": 20, "hole_masses_by_direction_mₑ": {"at 8° from [01−1]": 8.4, "at 14° from [111]": 30, "at 19° from [1−10]": "over 50"}, "hole_density_of_states_mass_mₑ": 14, "effective_density_of_valence_states_at_300_K_per_cm3": 1.3e+21, "valence_top_at": "zone-boundary point k = (0, 0.5, 0)", "distance_to_the_next_valence_band_eV": 0.68}, "ground_state": {"method": "r²SCAN+rVV10", "program": "dft", "energy_above_hull_meV_per_atom": 158, "magnetic_order": "none"}, "notes_on_the_results": {"notes": ["Holes, whose edge lies at the zone-boundary point k = (0, 0.5, 0): 8.39 mₑ at 8° from [01−1], 30.5 at 14° from [111] and 700 at 19° from [1−10], with a harmonic mean of 19.6. Their density-of-states mass, with all bands and valleys, is 13.5 mₑ. At the edge's own wavevector, the next band lies 0.76 eV lower. Among the states within 0.1 eV of the edge, that vertical distance falls to about 0.68 eV.", "The remaining notes are on the crystal's structure and ground state.", "Its volume ends 6% smaller than in the measured structure from which it began. The calculation leaves out thermal and zero-point expansion."], "on_the_method": {"known_error": "We have no test on bands as narrow as its electrons' and holes', whose masses depend strongly on the functional, and whose real carriers often hop as small polarons."}}, "run_times": {"this_property": ["r²SCAN+rVV10 single point with band energies, 6 runs (54 atoms, 24 k-points): from 15 s (bands at 1 k-point) to 54 s (bands at 272 k-points) on 16 vCPUs (AMD EPYC), summing to 4.1 min.", "BoltzTraP2, band interpolation and Boltzmann transport (54 atoms, 4 bands, 589 irreducible k-points): 7 s on 4 vCPUs (AMD EPYC).", "Together these used 66 vCPU-minutes."]}}